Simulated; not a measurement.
{"formula": "K4CrO4", "space_group": "P-1", "property": "refractive index and optical absorption", "method": {"name": "r²SCAN+U by independent particles, moved to HSE06's gap, without excitons, local fields, phonons or spin–orbit coupling", "program": "dft", "known_error": "We have no test on magnets, and in our tests on 54 other crystals with direct gaps over 1.2 eV, it missed the refractive index measured below the gap by 3% on average."}, "notes": ["In a magnet one shift for all transitions is crude, and those within an ion's own shell, which colour many such crystals, are missing.", "The onsets share the error of HSE06's gap. In our tests on 44 magnetic insulators of 3d metals, HSE06 missed the measured gap, mostly an edge of absorption, by 0.7 eV on average, and was usually too wide.", "The remaining notes are on the crystal's structure and ground state.", "In our tests on oxides, the gap in r²SCAN with a U missed measured ones by 0.5 eV on average, and was about as often too wide as too narrow.", "r²SCAN+U can choose the wrong magnetic order, or give one to a crystal that really has none."], "caution": "The crystal's structure or ground state is in some doubt; see the notes after the results.", "structure": {"cell": {"a": 6.324, "b": 6.435, "c": 9.236, "alpha": 72.75, "beta": 80.39, "gamma": 67}, "sites": [["K", "2i", 0.2189, 0.4629, 0.1249], ["K", "2i", 0.2449, 0.9247, 0.3472], ["K", "2i", 0.2512, 0.2719, 0.5397], ["K", "2i", 0.2789, 0.0038, 0.9418], ["Cr", "2i", 0.2649, 0.6562, 0.747], ["O", "2i", 0.0459, 0.7898, 0.8772], ["O", "2i", 0.1061, 0.6736, 0.5989], ["O", "2i", 0.4341, 0.3628, 0.8378], ["O", "2i", 0.4418, 0.8292, 0.6864]], "relaxed_in": "r²SCAN+U (U = 1 eV on Cr)", "starting_structure": "a calculated one from the Materials Project"}, "values": {"refractive_index_at_long_wavelengths": 1.7, "electronic_permittivity": 2.87, "refractive_index_at_589_nm": 1.73, "refractive_index_at_589_nm_by_polarisation": {"at 27° from c": 1.71, "at 10° from b": 1.73, "at 37° from a": 1.75}, "birefringence_at_long_wavelengths": 0.03, "birefringence_at_589_nm": 0.035, "abbe_number": 22, "onset_of_direct_absorption_at_1_per_μm_eV": 3.3, "onset_above_band_gap_eV": 0.28, "onset_of_direct_absorption_at_10_per_μm_eV": 5.92, "direct_absorption_at_589_nm_per_μm": 0, "efficiency_of_an_ideal_solar_cell_0.5_μm_thick_by_direct_absorption_percent": 2.2}, "ground_state": {"method": "r²SCAN+U", "program": "dft", "energy_above_hull_meV_per_atom": 0, "magnetic_order": "ferromagnetic", "kind_of_order_is_decided_in_this_method": false}, "notes_on_the_results": {"notes": ["Every transition is moved up by 1.33 eV, which makes the least direct gap 3.13 eV, as in HSE06. The band gap in HSE06 is 3.02 eV, and without phonons nothing is absorbed between the two.", "The transition across r²SCAN+U's least direct gap, at Γ, is forbidden or nearly so: its Kane energy 2|p|²/m is under 0.01 eV. No transition at that point up to 3.0 eV higher has a mean Kane energy of 1 eV.", "Some polarisation reaches 1 per μm at 3.24 eV, and at 3.41 eV all of them do, a spread of 0.17 eV. The first polarisation lies at 41° from a and the last at 38° from c, 87° apart.", "Up to 10 eV, the mean ε₂, smoothed by 0.1 eV, has 5 peaks, of which the lowest in energy and the most prominent are 0.68 at 3.6 eV, 4.0 at 7.1 eV, 4.8 at 8.0 eV and 3.5 at 8.7 eV.", "Sunlight (AM1.5G) offers 1.8 mA/cm² above the band gap of 3.02 eV, of which a film 500 nm thick on a mirror, with no reflection at its front, absorbs 0.9 by direct transitions. With only the radiative loss of a perfect absorber with that gap, a film's efficiency would be 2.2%.", "The remaining notes are on the crystal's structure and ground state.", "The magnetic order is undecided, since the lowest states are too close to rank with confidence."]}, "run_times": {"this_property": ["HSE06 single point with band energies (18 atoms, 24 k-points, bands at 4 k-points, spin-polarised): 47 s on 16 vCPUs (Intel Xeon).", "r²SCAN+U single point with independent-particle optics (18 atoms, 140 k-points, 152 bands, k·p interpolation between the k-points, spin-polarised): 2.3 min on 16 vCPUs (Intel Xeon).", "r²SCAN+U single point with independent-particle optics (18 atoms, 140 k-points, 1 k-point for the optics, 39 empty bands, spin-polarised): 98 s on 16 vCPUs (Intel Xeon).", "Together these used 75 vCPU-minutes."]}}